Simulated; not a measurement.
{"formula": "Sr4RhO6", "space_group": "R-3c", "property": "vacancy", "of": {"defect": "Rh vacancy", "charge": 0}, "method": {"name": "r²SCAN supercell, relaxed in a fixed cell", "program": "dft", "known_error": "In 25 pure metals the vacancy's energy was 0.3 eV from the measured one on average and up to 1.1 eV off, and five vacancies other than O's in compounds with a gap were 0.2 to 1.1 eV too low; no alloy or metallic compound was checked, and of magnetic compounds only two oxides, whose O vacancies were 0.3 and 0.9 eV too high."}, "notes": ["Only the neutral defect was calculated, though in a crystal with a gap a charged one may cost less.", "The remaining notes are on the crystal's structure and ground state.", "r²SCAN can choose the wrong magnetic order, or give one to a crystal that really has none."], "caution": "The crystal's structure or ground state is in some doubt; see the notes after the results.", "values": {"formation_energy_with_its_atom_put_in_its_element_eV": null, "element_as": null, "change_of_net_moment_muB": null}, "structure": {"cell": {"a": 9.725, "c": 11.852}, "sites": [["Sr", "6a", 0, 0, 0.25], ["Sr", "18e", 0.3677, 0, 0.25], ["Rh", "6b", 0, 0, 0], ["O", "36f", 0.0267, 0.1842, 0.4009]], "relaxed_in": "r²SCAN", "starting_structure": "a calculated one from the Materials Project"}, "ground_state": {"method": "r²SCAN", "program": "dft", "energy_above_hull_meV_per_atom": 0, "magnetic_order": "ferromagnetic", "kind_of_order_is_decided_in_this_method": false}, "notes_on_the_results": {"notes": ["Its energy isn't settled. It changes the moments of atoms over 5.0 Å away by up to 0.3 μB, so the supercell has left the crystal's magnetic state. In a supercell of 88 atoms that repeats every 11.9 Å, the calculation gave 4.63 eV for the vacancy, against fcc Rh (space group Fm-3m). That is after 0.21 eV was taken off, by an estimate, for electrons or holes that crowd the bands. The cell's net moment changed by +3.00 μB. A lone vacancy's energy in this crystal may be very different, so nothing here counts as a value. A learned potential (PET-OMat) gave DFT its first guess. Seven further starting structures for DFT had a new bond between two of the vacancy's anions, or one anion moved into the empty site. Those gave no clearly lower form.", "The remaining notes are on the crystal's structure and ground state.", "The magnetic order is undecided, since the lowest states are too close to rank with confidence.", "A distortion to a lower symmetry strains the crystal by up to 0.8% and shifts atoms by up to 0.04 Å, which is averaged out in the structure that is given.", "Without a U, the gap in r²SCAN of a compound with moments on an open d shell can be several times too narrow.", "The ground state leaves out spin–orbit coupling, which is strong on Rh, and can change or remove the moments, and with them the order and any gap."]}, "run_times": {"this_property": ["The learned potential PET-OMat, relaxations of a supercell with a vacancy (87 atoms, 1 defect position): 49 s on 16 vCPUs (AMD EPYC).", "r²SCAN relaxation in a fixed cell, 10 runs (8 k-points, spin-polarised): from 88 s (87 atoms, 5 steps) to 6.8 min (87 atoms, 21 steps) on 16 vCPUs (AMD EPYC), summing to 39 min.", "r²SCAN single point, 15 runs (spin-polarised): from 22 s (22 atoms, 144 k-points) to 2.3 min (87 atoms, 36 k-points) on 16 vCPUs (AMD EPYC), summing to 18 min.", "r²SCAN single point (22 atoms, 32 k-points, spin-polarised): 25 s on 4 vCPUs (AMD EPYC).", "Together these used 15 vCPU-hours.", "Its runs, timed or not, include those on the perfect crystal, but not any shared ones behind its element's energy."]}}